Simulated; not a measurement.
{"formula": "Mg2BrCl3", "space_group": "R-3m", "property": "point defect", "of": {"defect": "Li on Mg's site", "site": ["Mg", "3a", 0, 0, 0]}, "method": {"name": "HSE06 supercell at one k-point, with the atoms held where r²SCAN+rVV10 left them after a search in PBEsol, and corrected for its size", "program": "VASP 6.6.1, with our DFT code for the band gap and the permittivities, and pydefect 0.10.1 for the correction", "known_error": "Only two deep acceptors' levels were checked, which were 0.06 and 0.13 eV deeper than measured; it binds localised holes less deeply than our study in r²SCAN, by up to 2 eV in the widest gaps."}, "notes": ["Only the nearest neighbours are listed, so longer bonds may be left out.", "The remaining notes are on the crystal's structure and ground state.", "The gap of a halide in r²SCAN+rVV10 is typically 25 to 35% too narrow, by our tests."], "caution": "Some of these results are doubtful; see the notes after them.", "values": {"host_band_gap_eV": 6.52, "stable_charges": [0, -1], "further_charges_may_be_stable": true, "transition_levels": [{"charges": "0/-1", "above_valence_band_eV": null, "below_conduction_band_eV": null}]}, "structure": {"cell": {"a": 7.346, "c": 18.01}, "sites": [["Mg", "3a", 0, 0, 0], ["Mg", "9e", 0.5, 0, 0], ["Br", "6c", 0, 0, 0.2459], ["Cl", "18h", 0.1657, 0.8343, 0.5921]], "relaxed_in": "r²SCAN+rVV10", "starting_structure": "a calculated one from the Alexandria database"}, "ground_state": {"method": "r²SCAN+rVV10", "program": "our DFT code", "energy_above_hull_meV_per_atom": 5, "magnetic_order": "none"}, "notes_on_the_results": {"notes": ["Charges from +1 to −1 were calculated, in a supercell of 48 atoms whose images lie 10.4 Å apart. There, at one mean-value k-point, away from Γ, VASP relaxed ten defect structures with PBEsol, and then, with r²SCAN+rVV10, the best at each charge that the defect held. A relaxation stops, often at its first step in the second functional, once it is predicted to gain under 4 meV more in the first or 8 meV in the second, and that gain is counted. One that runs out of steps may have up to 50 meV left. The size correction (after Kumagai and Oba) uses a static permittivity of 3.5 to 6.3 by axis. Of two sites it is on the one that is lowest at a charge of −1, by 0.02 eV in PBEsol. Its other charges were started only there, and on another site its levels may differ.", "VASP then ran HSE06 on two of the defect's structures and on the perfect cell, with the atoms held. Those are the states that were stable in r²SCAN or might become so, and the hybrid hasn't tested any other charge. The valence-band top is the perfect cell's highest level, moved by r²SCAN's step from its k-point to the true top, and the gap of 6.5 eV is HSE06's by our DFT code.", "As the Fermi level rises through the gap, the defect's charge goes from 0 to −1. (0/−1) isn't settled: at a charge of 0, the study in r²SCAN, with self-interaction taken out, traps its hole, and the hybrid binds it less than that study does, and by under 0.6 eV if at all, on a structure from that study. It isn't known whether the defect can turn positive.", "Counting from the valence-band top, the study from r²SCAN+rVV10's energies, in the same gap, has (0/−1) at 1.52 eV. That study's energy at a charge of 0 isn't plain r²SCAN's, whose self-interaction tends to spread a carrier. The trapped hole's energy is taken from its orbital, as calculated in the same structure without that carrier.", "At a charge of −1, it has 6 Cl at 2.57 to 2.61 Å, where Mg had 6 Cl at 2.52 Å.", "With self-interaction taken out, the study in r²SCAN traps a hole 1.52 eV from the valence-band top, at a charge of 0. Methods can differ by half an eV or more on such a carrier, even on one structure.", "These further numbers aren't settled. A state at a charge of 0 isn't counted, since a carrier is bound less than in r²SCAN with its self-interaction taken out. If it is counted, then by HSE06's own states, at 0 and −1, (0/−1) lies 0.53 eV above the valence-band top.", "No starting structure put a second hole into the first one's distortion, so a state with two may lie lower than any here, which would deepen its level or add one.", "HSE06 often makes so wide a gap too narrow, by a few tenths of an eV or, in the widest, by over 2 eV, so levels may lie further from one edge or both than is given, and one just inside the true gap may be missed."]}, "run_times": {"this_property": ["Our DFT code, r²SCAN single point, 2 runs (12 atoms): 6 s (3×3×3 k-mesh) and 7 s (5×5×5 k-mesh) on 4 vCPUs.", "Our DFT code, r²SCAN single point with band energies, 3 runs (12 atoms): from 6 s (3×3×3 k-mesh, bands at 3 k-points) to 8 s (4×4×4 k-mesh, bands at 4 k-points) on 4 vCPUs, summing to 22 s.", "Our DFT code, HSE06 single point (12 atoms, 25 k-points): 17 s on 16 vCPUs (Intel Xeon).", "Our DFT code, r²SCAN DFPT Γ-point phonons, permittivity and Born charges with their ground state (12 atoms, 3×3×3 k-mesh, further k-points of its own for the field's response): 21 s on 16 vCPUs (Intel Xeon).", "pydefect, finite-size charge corrections, 16 runs: 2 to 3 s each on 4 vCPUs, summing to 34 s.", "Its runs, timed or not, include those on the perfect crystal, and the semilocal search for the defect's structures."]}}